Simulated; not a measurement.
{"formula": "Cd5GeBr12", "space_group": "C2/m", "property": "effective masses", "method": {"name": "r²SCAN+rVV10 without spin–orbit coupling or phonons, as the bare bands' conductivity masses, averaged over each edge's carriers at 300 K", "program": "The DFT code and BoltzTraP2 26.3.1", "known_error": "We have no test on bands as narrow as its holes', whose masses depend strongly on the functional, and whose real carriers often hop as small polarons, while in our tests the electrons' masses of 12 semiconductors were 8% off HSE06's."}, "notes": ["The layers lie in the ab plane.", "A carrier's mass is the harmonic mean over directions.", "The distance to the next band is the least at one k-point, among the states within 0.1 eV of the edge.", "The calculated cell is nearly 3 copies of a smaller one. That folds the bands, so the next band can be the same one, brought from another wavevector.", "The remaining notes are on the crystal's structure and ground state.", "The gap of a halide in r²SCAN+rVV10 is typically 25 to 35% too narrow, by our tests."], "values": {"electron_mass_mₑ": 0.42, "electron_masses_by_direction_mₑ": {"at 3° from the normal to the ab plane": 0.5, "across that direction": 0.39}, "electron_mass_within_layers_mₑ": 0.39, "electron_density_of_states_mass_mₑ": 0.41, "effective_density_of_conduction_states_at_300_K_per_cm3": 6.6e+18, "distance_to_the_next_conduction_band_eV": 0.67, "hole_mass_mₑ": 3.5, "hole_masses_by_direction_mₑ": {"at 24° from [10−1]": 2.6, "along b": 3.4, "at 9° from [101]": 5.8}, "hole_mass_within_layers_mₑ": 3.2, "hole_density_of_states_mass_mₑ": 5.7, "effective_density_of_valence_states_at_300_K_per_cm3": 3.5e+20, "distance_to_the_next_valence_band_eV": 0.77}, "structure": {"cell": {"a": 6.901, "b": 11.954, "c": 12.793, "beta": 100.36}, "sites": [["Cd", "2a", 0, 0, 0], ["Cd", "4g", 0, 0.3334, 0], ["Cd", "4h", 0, 0.1666, 0.5], ["Ge", "2d", 0, 0.5, 0.5], ["Br", "4i", 0.205, 0, 0.6258], ["Br", "4i", 0.3748, 0, 0.1245], ["Br", "8j", 0.1253, 0.1666, 0.8757], ["Br", "8j", 0.2104, 0.3315, 0.6258]], "relaxed_in": "r²SCAN+rVV10", "starting_structure": "a calculated one from the Alexandria database"}, "ground_state": {"method": "r²SCAN+rVV10", "program": "dft", "energy_above_hull_meV_per_atom": 5, "magnetic_order": "none"}, "run_times": {"this_property": ["r²SCAN+rVV10 single point with band energies, 6 runs (18 atoms, 24 k-points): from 8 s (bands at 12 k-points) to 59 s (bands at 320 k-points) on 16 vCPUs (Intel Xeon), summing to 3.3 min.", "r²SCAN+rVV10 single point with band energies (18 atoms, 24 k-points, bands at 1 k-point): 14 s on 4 vCPUs (Intel Xeon).", "BoltzTraP2, band interpolation and Boltzmann transport (18 atoms, 2 bands, 488 irreducible k-points): 11 s on 4 vCPUs (Intel Xeon).", "Together these used 54 vCPU-minutes."]}}